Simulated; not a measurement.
{"formula": "Ca2SiO3Cl2", "space_group": "I4/m", "property": "effective masses", "method": {"name": "r²SCAN without spin–orbit coupling or phonons, as the bare bands' conductivity masses, averaged over each edge's carriers at 300 K", "program": "The DFT code and BoltzTraP2 26.3.1", "known_error": "We have no test on bands as narrow as its holes', whose masses depend strongly on the functional, and whose real carriers often hop as small polarons, while in our tests the electrons' masses of 12 semiconductors were 8% off HSE06's."}, "notes": ["A carrier's mass is the harmonic mean over directions.", "The distance to the next band is the least at one k-point, among the states within 0.1 eV of the edge.", "A density-of-states mass gives the effective density of states at 300 K, and can lie under the conductivity mass where a band isn't parabolic.", "Coordinates of k are in the reciprocal axes of the conventional cell.", "The remaining notes are on the crystal's structure and ground state.", "A measured crystal that otherwise matches it is reported with a distortion to a lower symmetry, which the calculated one lacks.", "The gap in r²SCAN is typically 20 to 30% too narrow, by our tests."], "structure": {"cell": {"a": 10.701, "c": 9.355}, "sites": [["Ca", "16i", 0.0805, 0.2522, 0.2349], ["Si", "8h", 0.312, 0.3969, 0], ["O", "8h", 0.3274, 0.5502, 0], ["O", "16i", 0.1369, 0.7501, 0.3491], ["Cl", "4d", 0, 0.5, 0.25], ["Cl", "4e", 0, 0, 0.2126], ["Cl", "8h", 0.0803, 0.7423, 0]], "relaxed_in": "r²SCAN", "starting_structure": "a measured one from the Crystallography Open Database"}, "values": {"electron_mass_mₑ": 0.5, "electron_masses_by_direction_mₑ": {"in the ab plane": 0.52, "along c": 0.48}, "electron_density_of_states_mass_mₑ": 0.49, "effective_density_of_conduction_states_at_300_K_per_cm3": 8.6e+18, "conduction_bottom_at": "Γ", "distance_to_the_next_conduction_band_eV": 0.55, "hole_mass_mₑ": 6.5, "hole_masses_by_direction_mₑ": {"in the ab plane": 6.4, "along c": 6.7}, "hole_density_of_states_mass_mₑ": 5.5, "effective_density_of_valence_states_at_300_K_per_cm3": 3.3e+20, "valence_top_at": "zone-boundary point k = (1, 0, 0)", "distance_to_the_next_valence_band_eV": 0.07}, "ground_state": {"method": "r²SCAN", "program": "dft", "energy_above_hull_meV_per_atom": 0, "magnetic_order": "none"}, "notes_on_the_results": {"notes": ["The remaining notes are on the crystal's structure and ground state.", "The crystal's relaxation began in space group I4 with 32 atoms in the primitive cell, and ended within 0.03 Å of the higher symmetry of space group I4/m."]}, "run_times": {"this_property": ["r²SCAN single point with band energies, 5 runs (32 atoms, 3×3×3 k-mesh): from 14 s (bands at 18 k-points) to 51 s (bands at 320 k-points) on 16 vCPUs (AMD EPYC), summing to 3.0 min.", "r²SCAN single point with band energies (32 atoms, 3×3×3 k-mesh, bands at 3 k-points): 16 s on 4 vCPUs (AMD EPYC).", "BoltzTraP2, band interpolation and Boltzmann transport (32 atoms, 8 bands, 271 irreducible k-points): 10 s on 4 vCPUs (AMD EPYC).", "Together these used 49 vCPU-minutes."]}}